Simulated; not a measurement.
{"formula": "CsKCN2", "space_group": "Cm", "property": "electric field gradients and quadrupole couplings", "method": {"name": "r²SCAN", "program": "dft", "known_error": "In our tests on 74 crystals, 83 quadrupole couplings of various elements lay typically 10% from the measured ones, and within 25% four times in five, though small ones can be far off."}, "notes": ["The gradients are for atoms at rest. Vzz is the tensor's principal value of largest size. A coupling is the size of eQVzz/h, for the isotope's tabulated quadrupole moment Q (Stone, IAEA, INDC(NDS)-0833, 2021). A site's number counts its element's sites in the structure's order.", "The remaining notes are on the crystal's structure and ground state.", "The gap in r²SCAN is typically 20 to 30% too narrow, by our tests."], "caution": "Some of these results are doubtful; see the notes after them.", "values": {"sites": {"Cs": {"Vzz_1e21_V_per_m2": -5.67, "asymmetry": 0.94, "isotope": "133Cs", "quadrupole_coupling_size_MHz": 0.47, "highest_NQR_line_MHz": 0.091}, "K": {"Vzz_1e21_V_per_m2": 0.78, "asymmetry": 0.83, "isotope": "39K", "quadrupole_coupling_size_MHz": 1.14, "highest_NQR_line_MHz": 0.634}, "C": {"Vzz_1e21_V_per_m2": -3.82, "asymmetry": 0.02}, "N1": {"Vzz_1e21_V_per_m2": -1.22, "asymmetry": 0.75, "Vzz_axis": "along b", "isotope": "14N", "quadrupole_coupling_size_MHz": 0.603, "highest_NQR_line_MHz": 0.565}, "N2": {"Vzz_1e21_V_per_m2": 0.74, "asymmetry": 0.23, "Vzz_axis": "towards a neighbouring C", "isotope": "14N", "quadrupole_coupling_size_MHz": 0.365, "highest_NQR_line_MHz": 0.295}}}, "structure": {"cell": {"a": 6.408, "b": 6.097, "c": 5.881, "beta": 107.32}, "sites": [["Cs", "2a", 0, 0, 0], ["K", "2a", 0.3715, 0, 0.5746], ["C", "2a", 0.6486, 0, 0.2689], ["N", "2a", 0.5093, 0, 0.0721], ["N", "2a", 0.7888, 0, 0.4666]], "relaxed_in": "r²SCAN", "starting_structure": "a calculated one from the Open Quantum Materials Database"}, "ground_state": {"method": "r²SCAN", "program": "dft", "energy_above_hull_meV_per_atom": 38, "magnetic_order": "none"}, "notes_on_the_results": {"notes": ["By Löwdin's projections, N1's p orbital along the axis of Vzz holds 1.39 electrons, and the two across it 1.37 each on average; N2's p orbital along the axis of Vzz holds 1.35 electrons, and the two across it 1.42 each on average. These counts move charge from anions to cations, so they compare only between sites with like neighbours, and to about 0.03 electron. In our tests an imbalance of under 0.2 electron followed the gradient poorly.", "Where the asymmetry is near 1, Vzz's sign and axis say little."]}, "run_times": {"this_property": ["r²SCAN single point with electric field gradients (5 atoms, 360 k-points): 9 s on 4 vCPUs (Intel Xeon).", "r²SCAN single point (5 atoms, 360 k-points): 14 s on 4 vCPUs (Intel Xeon).", "Together these used 92 vCPU-seconds."]}}